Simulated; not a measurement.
{"formula": "SrCaZnP2", "space_group": "Cmc2_1", "property": "point defect", "of": {"defect": "Sr on Ca's site"}, "method": {"name": "r²SCAN supercell at one k-point, searched from several starting structures in PBEsol, corrected for its size, and set against HSE06's band edges", "program": "VASP 6.6.1, with our DFT code for the band edges and the permittivity, and pydefect 0.10.1 for the correction"}, "notes": ["Charges from +2 to −2 were calculated, in a supercell of 50 atoms whose images lie 11.0 Å apart. There, at one mean-value k-point, away from Γ, VASP relaxed 17 defect structures with PBEsol, and then, with r²SCAN, the best at each charge that the defect held. A relaxation stops, often at its first step in the second functional, once it is predicted to gain under 4 meV more in the first or 8 meV in the second, and that gain is counted. One that runs out of steps may have up to 50 meV left. The size correction (after Kumagai and Oba) uses a static permittivity of 15.1 to 17.3 by axis.", "An electron that might trap itself beside it wasn't sought. Only the nearest neighbours are listed, so longer bonds may be left out."], "caution": "Some of these results are doubtful; see the notes after them.", "structure": {"cell": {"a": 4.075, "b": 16.369, "c": 7.348}, "sites": [["Sr", "4a", 0, 0.0315, 0], ["Ca", "4a", 0, 0.2065, 0.33], ["Zn", "4a", 0, 0.3789, 0.1061], ["P", "4a", 0, 0.171, 0.7285], ["P", "4a", 0, 0.4235, 0.7988]], "relaxed_in": "r²SCAN", "starting_structure": "a calculated one, made by putting other elements into a structure from the Materials Project or the Crystallography Open Database and relaxing it with the learned potential PET-OMat"}, "values": {"host_band_gap_eV": 1.0, "stable_charges": [0], "transition_levels": [], "formation_energy_with_fermi_level_at_valence_band_top_eV": {"0": -0.07}, "formation_energy_with_fermi_level_in_mid_gap_eV": -0.07, "growth_for_these_energies": {"favours_the_defect": "most", "chemical_potentials_from_elements_at_0_K_eV": {"Sr": -1.11, "Ca": -1.22}, "in_equilibrium_with": ["the phases into which the crystal would decompose, in its place", "solid Ca₂ZnP₂ (structure by analogy)", "solid Sr₂ZnP₂ from Alexandria"]}}, "ground_state": {"method": "r²SCAN", "program": "our DFT code", "energy_above_hull_meV_per_atom": 62, "magnetic_order": "none"}, "notes_on_the_results": {"notes": ["Aligned by the mean electrostatic potential, HSE06's valence-band top lies 0.29 eV below r²SCAN's, and its conduction-band bottom 0.11 eV above r²SCAN's, whose gap is 0.60 eV with the supercell's settings. Unless it is said below, a deep level stays put while those edges move, so its depth changes by that edge's shift.", "The defect is neutral at every Fermi level, with no level in the gap.", "At a charge of 0, it has 5 P at 3.00 to 3.07 Å and 3 Zn at 3.29 Å, where Ca had 5 P at 2.95 to 2.98 Å and 3 Zn at 3.20 to 3.27 Å.", "These energies put the crystal 29 meV per atom above its competing phases of other formulas, which is within the functional's error, so it is taken as level with them, which narrows the chemical potentials' range or fixes them.", "With the Fermi level at the valence-band top, the formation energy is 1.85 eV at a charge of +2. By these runs that charge is never stable, and in a larger cell the defect may not keep it.", "When neutral it costs about nothing, so it mixes freely with the host.", "The remaining notes are on the crystal's structure and ground state.", "The crystal lies 62 meV per atom above another structure of this formula, one from OQMD in space group Cmc2_1 too but with its atoms arranged differently.", "At its size, the gap in r²SCAN is typically 20 to 40% too narrow, by our tests, and can be under half the real one."], "on_the_method": {"known_error": "This sort of defect wasn't checked systematically, but donors' levels deeper than 0.1 eV were 0.4 eV from measured ones on average, and anion vacancies' 0.6 eV; formation energies were 0.5 eV off for Schottky and Frenkel pairs, nearly all in halides, and a like calculation of neutral oxygen vacancies was 0.8 eV off."}}, "run_times": {"this_property": ["Our DFT code, r²SCAN single point (10 atoms, 48 k-points): 10 s on 4 vCPUs (AMD EPYC).", "Our DFT code, HSE06 single point with band energies (10 atoms, 80 k-points, bands at 2 k-points): 1.7 min on 16 vCPUs (AMD EPYC).", "Our DFT code, r²SCAN single point with band energies (10 atoms, 80 k-points, bands at 4 k-points): 14 s on 4 vCPUs (AMD EPYC).", "Our DFT code, r²SCAN DFPT Γ-point phonons, permittivity and Born charges with their ground state (10 atoms, 120 k-points, 630-point k-mesh for the density and further k-points of its own for the field's response): 1.8 min on 16 vCPUs (AMD EPYC).", "pydefect, finite-size charge corrections, 14 runs: 2 to 3 s each on 4 vCPUs (AMD EPYC), summing to 33 s.", "Its runs, timed or not, include those on the perfect crystal, and any on an element, but not those behind its hull of competing phases."]}}